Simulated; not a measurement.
{"material": "amorphous As₂₀Ge₂₀Se₃₃Te₂₇", "family": "selector and phase-change alloys", "design": {"base": "Se", "second": "Ge", "second_percent": 20, "third": "Te", "third_percent": 27, "fourth": "As", "fourth_percent": 20}, "nominal_atomic_percent": {"As": 20.0, "Ge": 20.0, "Se": 33.0, "Te": 27.0}, "method": "One cell of this glass, which learned potentials quenched from the melt and DFT then relaxed. One cell's values scatter about the glass's. The melts were cooled under a load, which was chosen to bring six trial glasses near their measured densities. So fast a quench leaves more disorder than a real glass has, and the composition may really crystallise or unmix. VASP then calculated the cells in r²SCAN+rVV10 at one k-point, without spin. A cell counts as relaxed if no force is over 0.15 eV/Å. A learned potential proposes how the ions follow a strain or a field, and directions in which it slides are pinned. That can leave one cell's modulus a fifth too high. The moduli are Voigt's averages, an upper bound. Neighbours are counted within 0.4 Å of the sum of their covalent radii but not across four-membered rings, and their means are over the atoms. The mean bond length averages each kind of bond's median. The formation energy is from the elements' crystals and molecules, whose runs had their own cutoff and k-meshes, with no correction. The electrons' responses are plain r²SCAN's. The spectrum is of independent electrons on a finer mesh, with the empty bands raised by HSE06's shift. Tauc's line is fitted where α is 100,000 to 400,000 per cm. The index is at 1550 nm, from that spectrum alone. The index leaves out the defects' absorption, below the Tauc gap or under 0.25 eV in r²SCAN. A nearly gapless cell's index can be a fifth from the others'.", "check_against_measurements": {"summary": "Against measurements on chalcogenide films and glasses, this method's mean error, and its root-mean-square error in a change, were: density 3% low and 4% (32 cases, and 1 with no value); Young's modulus 14% low and 20% (32 cases); index 7% high and 11% (18 cases); dielectric constant κ 4% high and 24% (8 cases, and 2 with no value); Tauc gap 22% low and 29% (27 cases). Over amorphous materials of all sorts, they were 1% high and 2% for 50 bond lengths, and 1% high and 13% for 53 coordination numbers. Between like materials the Tauc gap did no better than predicting no change. There were too few cases to judge dielectric constant κ. No formation energy or thermal conductivity was compared.", "properties": {"density": {"bar": "met", "least_change_taken_as_resolved": "10%"}, "Young's modulus": {"bar": "missed, with an error in a change of 20%, against a bar of 13% and 44% for predicting no change", "least_change_taken_as_resolved": "22%"}, "refractive index": {"bar": "missed, with an error in a change of 11%, against a bar of 3.5% and 22% for predicting no change", "least_change_taken_as_resolved": "13%"}, "mean bond length": {"bar": "missed, with an error in a change of 2.7% among films, against a bar of 2% and 22% for predicting no change", "least_change_taken_as_resolved": "4%"}, "mean coordination number": {"bar": "missed, with an error in a change of 13% (15% among films), against a bar of 10% and 69% for predicting no change", "least_change_taken_as_resolved": "17%"}}, "failed": {"Tauc gap, between like materials": "an error in a change of 29%, against a bar of 9% and 24% for predicting no change"}}, "atoms_in_the_cell": {"As": 20, "Ge": 20, "Se": 33, "Te": 27}, "density_g_per_cm3": 4.723, "youngs_modulus_gpa": 17.497, "mean_coordination": 2.62, "mean_bond_length_angstrom": 2.505, "formation_energy_ev_per_atom": -0.039, "static_dielectric_constant": 13.598, "refractive_index": 3.165, "tauc_gap_ev": 1.0, "bulk_modulus_gpa": 14.424, "shear_modulus_gpa": 6.741, "electronic_dielectric_constant": 9.086, "hse06_gap_between_levels_at_gamma_ev": 1.133, "failures": [], "structure_from_the_learned_potential": {"cubic_cell_side_angstrom": 14.639, "positions_angstrom": {"As": [[3.463, 5.753, 1.0], [2.363, 8.568, 13.103], [12.867, 4.687, 6.75], [5.719, 3.885, 7.756], [12.745, 2.995, 8.54], [2.749, 1.53, 7.325], [0.079, 6.257, 2.576], [13.922, 0.513, 0.653], [9.017, 13.443, 14.528], [11.55, 11.463, 4.162], [1.298, 3.839, 4.48], [4.186, 2.347, 0.036], [4.231, 1.159, 4.039], [5.167, 8.228, 2.844], [10.899, 6.03, 13.401], [1.141, 4.771, 0.871], [6.2, 12.45, 5.867], [0.991, 9.57, 6.66], [5.854, 10.345, 1.679], [10.873, 12.329, 8.15]], "Ge": [[14.206, 12.42, 10.928], [5.868, 0.72, 0.758], [8.724, 4.85, 7.463], [12.669, 9.845, 10.081], [11.767, 1.679, 0.978], [4.392, 9.939, 13.513], [11.383, 6.526, 9.796], [2.818, 13.409, 9.577], [9.737, 7.174, 2.381], [4.638, 9.35, 5.012], [12.677, 4.963, 3.004], [13.76, 10.233, 3.891], [9.338, 11.144, 2.911], [3.371, 1.755, 11.646], [2.101, 3.557, 8.702], [4.289, 10.044, 9.888], [11.678, 14.181, 12.709], [10.773, 1.818, 7.627], [12.059, 13.948, 4.024], [13.623, 7.602, 0.791]], "Se": [[10.017, 7.341, 11.573], [3.828, 11.277, 0.767], [4.512, 0.355, 10.067], [10.854, 10.708, 6.336], [13.484, 7.656, 9.616], [11.634, 4.215, 10.322], [2.976, 7.936, 1.92], [7.632, 1.95, 1.627], [13.308, 10.655, 12.24], [2.95, 8.203, 6.213], [3.694, 11.657, 8.211], [13.916, 11.436, 8.769], [4.49, 14.186, 2.323], [1.845, 12.596, 11.585], [13.203, 14.579, 10.946], [12.769, 13.177, 14.564], [13.905, 8.383, 5.39], [5.156, 11.313, 11.69], [9.507, 11.128, 0.57], [11.087, 7.869, 0.459], [10.797, 1.653, 13.415], [4.294, 11.701, 4.591], [6.335, 8.919, 14.42], [1.212, 14.539, 8.251], [9.424, 3.024, 6.091], [2.822, 0.614, 13.642], [11.232, 6.557, 4.09], [11.994, 4.058, 0.923], [1.056, 1.729, 5.655], [7.539, 4.185, 9.399], [8.533, 8.954, 3.488], [13.846, 7.088, 13.228], [1.521, 2.838, 2.265]], "Te": [[7.937, 13.106, 3.963], [5.364, 3.185, 12.461], [6.573, 13.652, 13.624], [3.76, 4.603, 5.056], [9.394, 0.8, 9.587], [6.879, 9.384, 6.508], [14.464, 14.185, 3.004], [12.306, 14.543, 6.573], [8.398, 13.295, 8.23], [6.72, 5.694, 6.091], [3.582, 6.262, 13.038], [6.113, 8.41, 8.933], [9.721, 12.61, 12.146], [4.008, 5.235, 9.192], [0.953, 11.66, 4.997], [8.221, 5.153, 1.812], [10.144, 10.134, 9.532], [10.026, 7.069, 7.675], [6.075, 0.479, 5.83], [5.568, 3.278, 3.291], [0.703, 5.325, 7.366], [10.159, 0.651, 2.816], [8.254, 5.61, 13.768], [14.246, 10.062, 1.347], [1.149, 2.905, 11.01], [2.178, 8.638, 10.5], [12.861, 3.016, 4.68]]}}, "structure_relaxed_by_dft": {"cubic_cell_side_angstrom": 14.682, "positions_angstrom": {"As": [[3.451, 5.79, 1.066], [2.356, 8.643, 13.151], [12.876, 4.719, 6.737], [5.73, 3.8, 7.833], [12.789, 2.995, 8.499], [2.774, 1.553, 7.345], [0.07, 6.249, 2.613], [13.998, 0.463, 0.672], [8.95, 13.521, 14.572], [11.576, 11.447, 4.176], [1.265, 3.828, 4.497], [4.179, 2.41, 0.086], [4.264, 1.17, 4.071], [5.133, 8.247, 2.911], [10.881, 6.07, 13.44], [1.132, 4.794, 0.87], [6.226, 12.537, 5.938], [0.978, 9.578, 6.711], [5.847, 10.379, 1.747], [10.889, 12.351, 8.179]], "Ge": [[14.274, 12.442, 10.975], [5.843, 0.741, 0.766], [8.732, 4.879, 7.469], [12.74, 9.842, 10.112], [11.836, 1.653, 0.978], [4.394, 9.995, 13.554], [11.417, 6.526, 9.788], [2.832, 13.473, 9.628], [9.776, 7.226, 2.321], [4.686, 9.412, 5.076], [12.688, 4.967, 2.967], [13.798, 10.242, 3.883], [9.333, 11.184, 2.93], [3.368, 1.783, 11.68], [2.09, 3.578, 8.701], [4.287, 10.103, 9.912], [11.742, 14.181, 12.759], [10.804, 1.827, 7.55], [12.048, 13.935, 4.041], [13.703, 7.593, 0.789]], "Se": [[10.033, 7.353, 11.567], [3.815, 11.291, 0.795], [4.53, 0.37, 10.116], [10.957, 10.693, 6.387], [13.536, 7.638, 9.666], [11.616, 4.206, 10.276], [2.936, 7.976, 1.971], [7.629, 1.943, 1.644], [13.348, 10.686, 12.281], [3.029, 8.313, 6.392], [3.66, 11.711, 8.239], [13.949, 11.472, 8.81], [4.463, 14.24, 2.342], [1.862, 12.651, 11.642], [13.288, 14.608, 11.024], [12.807, 13.177, 14.631], [14.002, 8.384, 5.343], [5.211, 11.324, 11.711], [9.471, 11.217, 0.574], [11.154, 7.954, 0.429], [10.908, 1.634, 13.444], [4.36, 11.759, 4.598], [6.329, 8.977, 14.492], [1.231, 14.605, 8.289], [9.468, 3.084, 6.042], [2.861, 0.633, 13.687], [11.23, 6.551, 4.059], [12.084, 4.036, 0.868], [1.018, 1.722, 5.707], [7.589, 4.184, 9.419], [8.541, 8.969, 3.438], [14.021, 6.986, 13.318], [1.489, 2.832, 2.26]], "Te": [[7.982, 13.199, 4.054], [5.345, 3.237, 12.505], [6.497, 13.679, 13.672], [3.73, 4.639, 5.018], [9.516, 0.778, 9.568], [6.937, 9.419, 6.558], [14.473, 14.19, 3.057], [12.344, 14.54, 6.59], [8.427, 13.356, 8.224], [6.672, 5.598, 6.091], [3.602, 6.327, 13.132], [6.085, 8.454, 8.955], [9.721, 12.693, 12.201], [4.04, 5.238, 9.203], [0.918, 11.673, 5.053], [8.311, 5.155, 1.802], [10.212, 10.159, 9.585], [10.067, 7.069, 7.656], [6.231, 0.552, 5.741], [5.533, 3.3, 3.227], [0.69, 5.345, 7.314], [10.188, 0.628, 2.803], [8.286, 5.687, 13.795], [14.276, 10.074, 1.336], [1.139, 2.918, 11.017], [2.209, 8.664, 10.537], [12.934, 3.043, 4.674]]}}, "run_times": ["melt and quench on a learned NEP in LAMMPS, and an anneal on PET-MAD-S 1.6, 6 runs (100 atoms): 1,058 to 1,164 s each on 4 vCPUs (AMD EPYC).", "r²SCAN+rVV10 relaxation in VASP, 6 runs (100 atoms): 504 to 1,632 s each on 16 vCPUs (AMD EPYC).", "r²SCAN response to a field in VASP, 4 runs (100 atoms): 1,616 to 2,787 s each on 16 vCPUs (AMD EPYC, Intel Xeon).", "r²SCAN+rVV10 force constants in VASP, 4 runs (100 atoms): 326 to 612 s each on 16 vCPUs (AMD EPYC, Intel Xeon).", "r²SCAN+rVV10 elastic constants in VASP, 6 runs (100 atoms): 665 to 1,403 s each on 16 vCPUs (AMD EPYC, Intel Xeon).", "HSE06 levels in VASP, 4 runs (100 atoms): 152 to 238 s each on 16 vCPUs (AMD EPYC).", "r²SCAN optical spectrum in VASP, 4 runs (100 atoms): 357 to 653 s each on 16 vCPUs (AMD EPYC, Intel Xeon)."]}